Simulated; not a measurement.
{"formula": "NaNiIO6", "space_group": "P312", "property": "quasiparticle band gap", "method": {"name": "G₀W₀ from r²SCAN with the DFT code's correction for the incomplete basis, without phonons or spin–orbit coupling, but for the values that name the coupling", "program": "The DFT code, with the basis correction from", "known_error": "In our tests on 9 compounds of Fe, Co or Ni, G₀W₀ from r²SCAN with the basis correction and the self-energy's diagonal alone missed 9 measured band gaps by 0.3 eV on average (by 35% in the median) and by 0.4 at worst, and was too wide in 8 and too narrow in 1. Spin–orbit coupling was included in 7 of those tests."}, "notes": ["If the gap lies between d levels of Ni, it is among the least sure in GW, and can change by over 0.5 eV with the functional that GW starts from.", "For the gap with spin–orbit coupling, each band edge is moved as the coupling moves it in r²SCAN.", "Excitons absorb light below this gap: by some tens of meV in a covalent semiconductor, by up to several tenths of an eV in an oxide, and by 1 to 4 eV where molecular ions or separate groups, such as NO₂⁻ or VO₄³⁻, hold them.", "Coordinates of k are in the reciprocal axes of the conventional cell."], "values": {"band_gap_eV": 2.99, "gap_type": "indirect", "valence_top_at": "near k = (0.33, 0.33, 0.04)", "conduction_bottom_at": "near k = (0.67, −0.33, 0.39)", "least_direct_gap_eV": 3.09, "least_direct_gap_at": "near k = (0.67, −0.33, 0.25)", "numerical_error_eV": 0.25, "quasiparticle_weight_at_valence_top": 0.68, "quasiparticle_weight_at_conduction_bottom": 0.69, "gap_between_the_same_states_in_r²SCAN_eV": 1.75, "gap_between_the_same_states_with_bare_exchange_eV": 12.7, "band_gap_with_spin_orbit_eV": 2.96, "least_direct_gap_with_spin_orbit_eV": 3.06}, "structure": {"cell": {"a": 4.935, "c": 5.189}, "sites": [["Na", "1a", 0, 0, 0], ["Ni", "1d", "1/3", "2/3", 0.5], ["I", "1f", "2/3", "1/3", 0.5], ["O", "6l", 0.003, 0.3737, 0.7019]], "relaxed_in": "r²SCAN", "starting_structure": "a calculated one from the Materials Project"}, "ground_state": {"method": "r²SCAN", "program": "dft", "energy_above_hull_meV_per_atom": 0, "band_gap_eV": 1.75, "band_gap_with_spin_orbit_eV": 1.72, "magnetic_order": "none"}, "notes_on_the_results": {"notes": ["On 64 k-points, with the screening and the empty bands cut off at 100 eV, G₀W₀'s gap is an unconverged 3.16 eV between the final edge states. Extrapolating the mesh, from 24 and 64 points, changes that by 0.00 eV. The DFT code's own correction for the incomplete basis, taken from two further runs on that finer mesh, one without it and one with it and with the program's own choice of bands and screening cutoff, changes it by −0.17 eV. An edge lies between the mesh's points, where the correction is interpolated. The numerical error is about ±0.25 eV, mostly from the basis. The basis's share of that error isn't measured for this crystal, but is taken as 40% of the correction, and at least 0.25 eV.", "The compact d levels of Ni converge very slowly with the basis in GW, so where they form a band edge, the gap rests on the DFT code's correction for that basis, and may be off by a few tenths of an eV.", "As is usual, this G₀W₀ takes only the self-energy's diagonal, and linearises the quasiparticle equation. The weights Z are from the runs without the basis correction.", "The DFT code gives the quasiparticle levels and their correction for the basis, and our own scripts extrapolate them in k-points and interpolate them onto a denser mesh of k-points."]}, "run_times": {"this_property": ["G₀W₀@r²SCAN quasiparticle energies with their ground state, 2 runs (9 atoms, 288 bands, 100 eV screening cutoff): 14 s (24 k-points) and 28 s (4×4×4 k-mesh) on 4 vCPUs (Intel Xeon).", "r²SCAN single point with band energies, 2 runs (9 atoms, 96 k-points): 5 s (bands at 12 k-points) and 7 s (bands at 4 k-points) on 4 vCPUs (Intel Xeon).", "G₀W₀@r²SCAN quasiparticle energies without the basis correction, with their ground state (9 atoms, 4×4×4 k-mesh, 288 bands, 100 eV screening cutoff): 36 s on 4 vCPUs (Intel Xeon).", "G₀W₀@r²SCAN quasiparticle energies with the basis correction, with their ground state (9 atoms, 4×4×4 k-mesh, 199 bands, 101 eV screening cutoff): 27 s on 4 vCPUs (Intel Xeon).", "r²SCAN+SOC single point with band energies (9 atoms, 96 k-points, with a search for the band edges over many further k-points): 12 s on 4 vCPUs (AMD EPYC 9R45).", "Together these used 8.6 vCPU-minutes."]}}